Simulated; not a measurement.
{"formula": "CuZn(SeO3)2", "space_group": "P2_1/c", "property": "magnetic ground state among collinear orders", "method": {"name": "r²SCAN+U (U = 3 eV on Cu)", "program": "dft", "known_error": "It can choose the wrong order, or give one to a crystal that really has none, and on three antiferromagnets of divalent Cu in our tests, r²SCAN with a U made the strongest coupling 1.3 to 1.9 times the measured one. Its competing phases and elements may have used any of our builds. Put on one zero, their energies agreed within 0.13 meV per atom in nine of ten, but about one magnetic run in fifty ended in another state."}, "notes": ["The moments are spins alone, and a site's is that within a sphere whose radius is about 0.4 of its atom's shortest bond.", "A label such as O1 counts that element's sites, in the structure's order.", "In our tests on ten oxides and oxychlorides of divalent Cu, the gap in r²SCAN with a U missed measured ones by 0.4 eV on average, and was from 1.0 too narrow to 0.4 too wide."], "caution": "Some of these results are doubtful; see the notes after them.", "values": {"magnetic_order": "ferromagnetic", "kind_of_order_is_decided_in_this_method": false, "net_moment_μB_per_formula_unit": 1.0, "magnetisation_T": 0.1, "site_moments_μB": {"Cu": 0.72, "O1": 0.06, "O2": 0.06}, "list_of_orders": [{"order": "spins opposed in all of the Cu–Cu pairs at 5.22 Å, none at 5.39 Å and none at 5.94 Å", "energy_meV_per_magnetic_atom": -0.1}, {"order": "parallel spins", "energy_meV_per_magnetic_atom": 0}, {"order": "spins opposed in none of the Cu–Cu pairs at 5.22 Å, half at 5.39 Å and all at 5.94 Å", "energy_meV_per_magnetic_atom": 1.1}, {"order": "spins opposed in half of the Cu–Cu pairs at 5.22 Å, half at 5.39 Å and none at 5.94 Å", "energy_meV_per_magnetic_atom": 1.1}]}, "structure": {"cell": {"a": 5.221, "b": 5.94, "c": 9.007, "beta": 123.47}, "sites": [["Cu", "2a", 0, 0, 0], ["Zn", "2d", 0.5, 0, 0.5], ["Se", "4e", 0.2586, 0.0378, 0.7544], ["O", "4e", 0.0658, 0.5734, 0.7406], ["O", "4e", 0.1857, 0.1971, 0.5754], ["O", "4e", 0.4664, 0.7019, 0.5748]], "relaxed_in": "r²SCAN+U (U = 3 eV on Cu)", "starting_structure": "a calculated one from the Alexandria database"}, "ground_state": {"method": "r²SCAN+U", "program": "dft", "energy_above_hull_meV_per_atom": 38}, "notes_on_the_results": {"notes": ["By their coarse meshes of k-points, the list's energies can be several meV off.", "The magnetic order is undecided, since the lowest states are too close to rank with confidence. One of them has opposed spins and no net moment, and the values are for another.", "No state is clearly lower than this one, of those found from ten collinear starts. The list's distances and energies, per Cu, are from rougher runs with fewer k-points, on the structure relaxed from parallel spins. With the full k-points, and relaxed only where that promised a gain, the best other state lies 0.1 meV per Cu lower. That is so slight that parallel spins are shown by convention. The gap depends on the order: in r²SCAN+U and on the same k-points, another state, with opposed spins and no net moment, has a gap that is 0.07 eV wider. The list leaves out further states, from +1.1 up.", "The electrons with a U may settle in several states, and this is the lowest that a search found in this cell."]}}